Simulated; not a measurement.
{"formula": "BaAuCrTe3", "space_group": "P2_1/m", "property": "dielectric response", "method": {"name": "PBEsol+U (U = 2.8 eV on Cr) perturbation theory, at 0 K", "program": "dft", "known_error": "In our tests of PBEsol on magnetic insulators, nearly all with a U, the electronic permittivity was typically 17% above the measured one (17 crystals, whose mean errors ran from 5 to 40%), and the static one typically 15% off, mostly too high, and at worst by about 43% (19, many measured at room temperature)."}, "notes": ["The values leave out spin–orbit coupling.", "The remaining notes are on the crystal's structure and ground state.", "r²SCAN+rVV10 can choose the wrong magnetic order, or give one to a crystal that really has none."], "caution": "The crystal's structure or ground state is in some doubt; see the notes after the results.", "structure": {"cell": {"a": 8.32, "b": 4.314, "c": 9.937, "beta": 104.52}, "sites": [["Ba", "2e", 0.2059, 0.25, 0.2767], ["Au", "2e", 0.0689, 0.25, 0.5876], ["Cr", "2e", 0.6671, 0.25, 0.147], ["Te", "2e", 0.1197, 0.25, 0.8751], ["Te", "2e", 0.5507, 0.25, 0.8644], ["Te", "2e", 0.7158, 0.25, 0.4375]], "relaxed_in": "r²SCAN+rVV10", "starting_structure": "a calculated one from the Open Quantum Materials Database"}, "values": {"static_permittivity": null, "electronic_permittivity": null, "ionic_permittivity": null, "refractive_index": null, "principal_refractive_indices": null, "birefringence": null, "reflectance_below_the_gap": null, "electronic_polarisability_Å3_per_formula_unit": null, "static_permittivity_tensor": null, "electronic_permittivity_tensor": null, "born_charges_e": null, "infrared_active_frequencies_cm-1": null, "permittivity_that_each_adds": null, "other_optical_frequencies_cm-1": null, "highest_polar_longitudinal_frequency_cm-1": null}, "ground_state": {"method": "r²SCAN+rVV10", "program": "dft", "energy_above_hull_meV_per_atom": 58, "magnetic_order": "antiferromagnetic", "kind_of_order_is_decided_in_this_method": false}, "notes_on_the_results": {"notes": ["No permittivity is given. In r²SCAN+rVV10 the gap is under 0.3 eV, so the crystal was relaxed again in PBEsol+U, with a U of 2.8 eV on Cr. These results are for that crystal, and the structure that is given is the one from which it began. The new cell is 1.9% smaller. In PBEsol+U the crystal has no gap, so it screens a steady field completely.", "The remaining notes are on the crystal's structure and ground state.", "The magnetic order is undecided, since the lowest states are too close to rank with confidence.", "Calculated moments can open a gap as narrow as this crystal's in one that is really a metal, as r²SCAN's do in TaSe₂, though a real gap may also be wider."]}, "run_times": {"this_property": ["r²SCAN+U+rVV10 single point, 13 runs (24 atoms, spin-polarised): from 11 s (16 k-points) to 2.5 min (140 k-points) on 16 vCPUs (Intel Xeon), summing to 5.7 min.", "r²SCAN+U+rVV10 search for the lowest filling of the orbitals, 2 runs (24 atoms, 6 k-points, spin-polarised, light settings): 84 to 85 s each on 4 vCPUs (Intel Xeon).", "r²SCAN+U+rVV10 relaxation (24 atoms, 60 k-points, spin-polarised, 5 steps): 77 s on 16 vCPUs (Intel Xeon).", "PBEsol+U single point, 12 runs (24 atoms, spin-polarised): from 15 s (15 k-points, light settings) to 56 s (16 k-points) on 4 vCPUs (Intel Xeon), summing to 6.2 min.", "PBEsol+U single point (24 atoms, 140 k-points, spin-polarised): 76 s on 16 vCPUs (Intel Xeon).", "PBEsol+U search for the lowest filling of the orbitals, 2 runs (24 atoms, 6 k-points, spin-polarised, light settings): 27 to 30 s each on 4 vCPUs (Intel Xeon).", "PBEsol+U relaxation (24 atoms, 60 k-points, spin-polarised, 6 steps): 63 s on 16 vCPUs (Intel Xeon).", "PBEsol+U single point with band energies, 3 runs (24 atoms, 140 k-points, spin-polarised): from 53 s (bands at 9 k-points) to 2.6 min (bands at 116 k-points) on 16 vCPUs (Intel Xeon), summing to 4.9 min.", "Together these used 4.5 vCPU-hours."]}}